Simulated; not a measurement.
{"formula": "BaZn(SeO4)2", "space_group": "R-3", "property": "band gap", "method": {"name": "HSE06, without phonons or spin–orbit coupling, but for the values that name the coupling", "program": "dft"}, "notes": ["Coordinates of k are in the reciprocal axes of the conventional cell."], "structure": {"cell": {"a": 5.031, "c": 22.607}, "sites": [["Ba", "3a", 0, 0, 0], ["Zn", "3b", 0, 0, 0.5], ["Se", "6c", 0, 0, 0.2415], ["O", "6c", 0, 0, 0.3146], ["O", "18f", 0.013, 0.3567, 0.8882]], "relaxed_in": "r²SCAN", "starting_structure": "a calculated one from the Alexandria database"}, "values": {"band_gap_eV": 5.37, "gap_type": "indirect", "valence_top_at": "zone-boundary point k = (0, 0, 1.5)", "conduction_bottom_at": "Γ", "least_direct_gap_eV": 5.56, "least_direct_gap_at": "Γ", "band_gap_with_spin_orbit_eV": 5.36}, "ground_state": {"method": "r²SCAN", "program": "dft", "energy_above_hull_meV_per_atom": 23, "band_gap_eV": 4.03, "magnetic_order": "none"}, "notes_on_the_results": {"notes": ["The gap with spin–orbit coupling is HSE06's, less the 0.01 eV that the coupling takes from the gap in r²SCAN on this structure."], "on_the_method": {"known_error": "In our tests on crystals other than halides to which it gave 4 to 6 eV, HSE06 missed 14 measured band gaps by 0.4 eV on average, nearly always too narrow, and 28 edges of absorption by as much, either way."}}, "run_times": {"this_property": ["HSE06 single point with band energies (12 atoms, 32 k-points, bands at 2 k-points): 12 s on 16 vCPUs (AMD EPYC).", "r²SCAN+SOC single point with band energies (12 atoms, 64 k-points, with a search for the band edges over many further k-points): 12 s on 16 vCPUs (AMD EPYC).", "Together these used 6.4 vCPU-minutes.", "Of these, the runs added for a study of the band edges with spin–orbit coupling (methods run: r²SCAN+SOC) used 3.2 vCPU-minutes.", "A calculation may also rest on runs that weren't added for it."]}}